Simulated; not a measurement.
{"formula": "RhGa", "space_group": "Pm-3m", "property": "relaxed structure and ground state", "method": {"name": "r²SCANh", "program": "dft", "in_general": "The crystal is relaxed with density functional theory in a plane-wave PAW code, using r²SCANh, a hybrid of r²SCAN with a tenth of exact exchange, with spin. DFT starts from a learned potential's guess (PET-MAD or PET-OMat) where that lies near the starting structure, and from the starting structure too where the guess goes far. A few collinear magnetic orders are tried wherever a moment survives, and the relaxation keeps the starting symmetry unless such an order lowers it. All this is at 0 K, for perfectly ordered crystals, without zero-point energy, spin–orbit coupling, a Hubbard U or long-range dispersion forces. Here r²SCAN relaxes each crystal first and searches its magnetic orders. r²SCANh then relaxes it again on a coarser k-mesh, and its energy is corrected to the usual mesh by the change that r²SCAN shows between the two. That leaves an error of about 2 meV per atom in an insulator, and up to 20 in a metal. Where both functionals give a crystal no moments and a gap of over 0.15 eV, and r²SCAN shows that the coarser mesh displaces its structure, that is corrected in the same way."}, "notes": ["r²SCANh began from r²SCAN's result, and ran on a coarser k-mesh. Its energy is corrected to the usual mesh by the change that r²SCAN shows between the two, which in a metal leaves it uncertain by 5 to 20 meV per atom."], "values": {"volume_Å3_per_atom": 13.41, "density_g_per_cm3": 10.69, "formation_energy_eV_per_atom": -0.846, "band_gap_eV": 0.0, "magnetic_order": "none"}, "structure": {"cell": {"a": 2.993}, "sites": [["Rh", "1a", 0, 0, 0], ["Ga", "1b", 0.5, 0.5, 0.5]], "relaxed_in": "r²SCANh", "starting_structure": "a measured one from the Crystallography Open Database", "before_relaxation": {"space_group": "Pm-3m", "cell": {"a": 3.003}, "sites": [["Rh", "1a", 0, 0, 0], ["Ga", "1b", 0.5, 0.5, 0.5]]}}, "measured": ["Measured at an unlisted temperature: a = 3.003 Å (Schulz et al., Journal of Phase Equilibria, 1991; COD 1540930). The relaxed volume is 1.0% smaller."], "notes_on_the_results": {"notes": ["Relaxed RhGa: space group Pm-3m, 2 atoms in the primitive cell, 13.41 Å³ per atom, 10.69 g/cm³", "Neighbours: Rh has 8 Ga at 2.59 Å and 6 Rh at 2.99 Å. Ga has 8 Rh at 2.59 Å and 6 Ga at 2.99 Å.", "Formation energy: −0.846 eV per atom, from fcc Rh (space group Fm-3m) and α-Ga (space group Cmce).", "Magnetism: no moments. No lower state with moments came from a search in r²SCAN, or from a start with high spins in r²SCANh.", "r²SCAN had relaxed the crystal to 13.54 Å³ per atom.", "Band gap (r²SCANh): none, so it is a metal."]}, "run_times": {"this_calculation": ["r²SCAN single point, 6 runs (2 atoms): from 3 s (2,048 k-points, spin-polarised, light settings) to 7 s (8,788 k-points) on 4 vCPUs, summing to 30 s.", "r²SCAN relaxation, 2 runs (2 atoms): 4 s (3,456 k-points, 5 steps) and 8 s (8,788 k-points, 4 steps) on 4 vCPUs.", "r²SCANh single point, 3 runs (2 atoms, 1,458 k-points): from 17 s to 54 s (spin-polarised) on 16 vCPUs (AMD EPYC), summing to 1.7 min.", "r²SCANh relaxation (2 atoms, 1,458 k-points, 4 steps): 72 s on 16 vCPUs (AMD EPYC).", "Together these used 49 vCPU-minutes."]}}